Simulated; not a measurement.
{"formula": "Eu(BF4)Cl", "space_group": "Pmn2_1", "property": "band gap", "method": {"name": "HSE06, without phonons or spin–orbit coupling", "program": "our DFT code", "known_error": "In our tests on three rock-salt chalcogenides of divalent europium, HSE06's gap was 1 to 1.5 eV narrower than the measured one, and we have no test on its other compounds."}, "notes": ["The least direct gap is taken within one spin.", "With divalent europium this gap depends on the code: VASP's is usually about 0.3 eV narrower than our DFT code's.", "HSE06 with spin–orbit coupling isn't set up here for magnets.", "Coordinates of k are in the reciprocal axes of the conventional cell.", "The remaining notes are on the crystal's structure and ground state.", "r²SCAN can make the volume of a compound of divalent Eu 5% too small.", "r²SCAN puts europium's filled 4f states too high, so the real gap may be much wider than r²SCAN's.", "r²SCAN can choose the wrong magnetic order, or give one to a crystal that really has none."], "caution": "The crystal's structure or ground state is in some doubt; see the notes after the results.", "structure": {"cell": {"a": 5.097, "b": 8.903, "c": 4.412}, "sites": [["Eu", "2a", 0, 0.1985, 0], ["B", "2a", 0, 0.6289, 0.0827], ["Cl", "2a", 0, 0.973, 0.4977], ["F", "2a", 0, 0.4821, 0.9767], ["F", "2a", 0, 0.6341, 0.3973], ["F", "4b", 0.2274, 0.7045, 0.9793]], "relaxed_in": "r²SCAN", "starting_structure": "a guess, made by putting other elements into another crystal's structure, and relaxing or resizing it with learned potentials"}, "values": {"band_gap_eV": 4.82, "gap_type": "indirect, but nearly direct", "valence_top_at": "zone-boundary point k = (0.5, 0, 0.5)", "conduction_bottom_at": "Γ", "least_direct_gap_eV": 4.85, "least_direct_gap_at": "Γ", "band_gap_with_spin_orbit_eV": null}, "ground_state": {"method": "r²SCAN", "program": "our DFT code", "energy_above_hull_meV_per_atom": 0, "band_gap_eV": 2.54, "magnetic_order": "ferromagnetic", "kind_of_order_is_decided_in_this_method": false}, "notes_on_the_results": {"notes": ["Both edges belong to the majority spin.", "The remaining notes are on the crystal's structure and ground state.", "The magnetic order is undecided, since the lowest states are too close to rank with confidence.", "The gap depends on the order: in r²SCAN and on the same k-points, another state, with opposed spins and no net moment, has a gap that is 0.07 eV wider."]}, "run_times": {"this_property": ["Our DFT code, HSE06 single point (14 atoms, 32 k-points, spin-polarised): 34 s on 16 vCPUs (Intel Xeon)."]}}